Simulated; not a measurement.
{"formula": "Eu2MgNpO6", "space_group": "C2/m", "property": "magnetic ground state among collinear orders", "method": {"name": "r²SCAN+U (U = 1 eV on Np)", "program": "dft", "known_error": "Our tests don't give its error for the magnetic order of a compound of Np or Pu, and it can choose the wrong order, or give one to a crystal that really has none."}, "notes": ["The moments are spins alone, and a site's is that within a sphere whose radius is about 0.4 of its atom's shortest bond.", "A label such as O2 counts that element's sites, in the structure's order.", "The values with spin–orbit coupling rest on a further run, with no atom moved and the spins started along c. All the others leave it out. A small change in an actinide's spin doesn't show that the coupling matters little.", "The polarisation is averaged over about 0.1 eV.", "One compound that might be among its lowest competing phases, Eu₄Np₃O₁₂ (structure by analogy, space group P1, with 19 atoms in its primitive cell), went uncalculated, so the energy above the hull may be too low.", "r²SCAN can make the volume of a compound of divalent Eu 5% too small. It also binds trivalent Eu too weakly, by about 0.6 eV for each Eu atom beyond its usual error, in our test against measurement.", "The moments on neptunium are the spins alone, without the orbital moment, which opposes the spin and is usually as large or larger. The real moments on neptunium, and their order, may be quite different, or they may vanish."], "caution": "Some of these results are doubtful; see the notes after them.", "values": {"magnetic_order": "ferromagnetic", "kind_of_order_is_decided_in_this_method": false, "net_moment_μB_per_formula_unit": 15.0, "magnetisation_T": 1.29, "site_moments_μB": {"Eu": 6.36, "Np": 1.81, "O2": -0.05, "O1": -0.09}, "spin_polarisation_at_fermi_level_percent": 100, "whole_band_gap_of_the_insulating_spin_eV": 3.94, "with_spin_orbit": {"sizes_of_spin_moments_μB": {"Eu": 6.33, "Np": 1.68}, "net_spin_moment_μB_per_formula_unit": 14.84}, "without_it_on_the_same_k_points": {"sizes_of_spin_moments_μB": {"Eu": 6.36, "Np": 1.81}, "net_spin_moment_μB_per_formula_unit": 15.0}, "list_of_orders": [{"order": "parallel spins", "energy_meV_per_magnetic_atom": 0}, {"order": "spins opposed in none of the Np–Np pairs at 5.68 Å, all at 5.81 Å and all of the Eu–Np pairs at 3.46 Å", "energy_meV_per_magnetic_atom": 2.3}, {"order": "spins opposed in half of the Np–Np pairs at 5.68 Å, all at 5.81 Å and half of the Eu–Np pairs at 3.46 Å", "energy_meV_per_magnetic_atom": 3.8}, {"order": "Eu opposed to Np (spins opposed in none of the Np–Np pairs at 5.68 Å, none at 5.81 Å and all of the Eu–Np pairs at 3.46 Å)", "energy_meV_per_magnetic_atom": 10.7}, {"order": "spins opposed in all of the Np–Np pairs at 5.68 Å, all at 5.81 Å and none of the Eu–Np pairs at 3.46 Å", "energy_meV_per_magnetic_atom": 11.3}]}, "structure": {"cell": {"a": 9.824, "b": 5.713, "c": 5.805, "beta": 123.44}, "sites": [["Eu", "4i", 0.2566, 0, 0.7864], ["Mg", "2a", 0, 0, 0], ["Np", "2d", 0, 0.5, 0.5], ["O", "4i", 0.2553, 0, 0.3678], ["O", "8j", 0.0665, 0.2472, 0.8232]], "relaxed_in": "r²SCAN+U (U = 1 eV on Np)", "starting_structure": "a calculated one from the Open Quantum Materials Database"}, "ground_state": {"method": "r²SCAN+U", "program": "dft", "energy_above_hull_meV_per_atom": 76}, "notes_on_the_results": {"notes": ["By their coarse meshes of k-points, the list's energies can be several meV off.", "The crystal's relaxation moved far from the starting structure.", "The crystal's relaxation began in space group I4/m with 10 atoms in the primitive cell, and didn't keep that symmetry.", "Its Eu has a moment of about 6 μB, which marks it as trivalent, or nearly so. The real trivalent ion has no moment in its ground state, since its orbital moment, which is left out here, cancels its spin. r²SCAN+U also puts its one empty majority-spin 4f level at or just above the Fermi level, which closes any real gap or makes it far too narrow.", "The magnetic order is undecided, since the lowest states are too close to rank with confidence. One of them has opposed spins and no net moment, and the values are for another.", "This is the lowest state found from 14 collinear starts. The list's distances and energies, per Eu or Np atom, are from rougher runs with fewer k-points, on the structure relaxed from parallel spins. With the full k-points, and relaxed only where that promised a gain, the best other state lies 2.3 meV per Eu or Np atom higher. The list leaves out further states, from +6.5 up.", "The electrons with a U may settle in several states, and this is the lowest that a search found in this cell. The orbitals with a U have less symmetry than the starting structure, and the atoms were free to follow. An order of f orbitals can distort a crystal far more here than it really does.", "It is a half-metal, with its gap in the minority spin. r²SCAN puts europium's filled 4f states too high, which often closes a gap, and then makes its magnetic order and spin polarisation unreliable. In that functional the crystal's electrons nearly fill whole bands, so the real one may well be a semiconductor."]}}